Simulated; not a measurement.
{"property": "hyperfine couplings of a paramagnetic defect, as ESR and ENDOR would see them", "host": "monoclinic HfO₂", "formula": "HfO2", "defect": "an interstitial O", "symbol": "O_i", "charge": -1, "spin_S": "1/2", "method": "Every coupling is calculated by DFT, and not measured, in the plane-wave PAW program VASP 6.6.1 (a patched build), with the tensors as in Szász, Hornos, Marsman and Gali (Phys. Rev. B 88, 075202). Each is under its method's name: the screened hybrid HSE06; DD-PBE0, an unscreened hybrid with a share of 1/ε∞ = 0.22 of exact exchange (with ε∞ from r²SCAN in our DFT code); the meta-GGA r²SCAN; or the GGA PBEsol. With less exact exchange a trapped carrier tends to spread further. The cell has 144 sites, on r²SCAN's lattice from our DFT code, with the Γ point alone, a cutoff of 400 eV and the PAW files Hf_sv and O. The starting structure and the spin came from an earlier search over sites, shapes and spins, in r²SCAN and HSE06 in our DFT code. HSE06 relaxed it at that spin, aiming at forces under 0.05 eV/Å. Each method was then made self-consistent at that one structure and spin, from HSE06's orbitals. The contact term includes VASP's perturbative term for the core's polarisation at O, which VASP finds with a GGA's potential in every method. It leaves out the frozen core's polarisation at Hf. No quadrupole coupling is given for Hf, as the field gradient there depends too much on the PAW file or on spin–orbit coupling. The calculation is scalar-relativistic, with no spin–orbit coupling, and so has no g shift and no orbital term. It has no vibrations either. Nuclear spins, moments and abundances are from EasySpin's table, after Stone (IAEA INDC(NDS)-0658 and 0650).", "lab_check": "For nuclei other than transition-metal guests' own, the method passed its check against 73 measured couplings of 45 centres: HSE06's median error in a coupling's size was 7%, with 65 within 30%. DD-PBE0's was 7%, r²SCAN's 10% and PBEsol's 19%. HSE06's median error in 16 measured quadrupole couplings' sizes was 8%, and 58 of 71 centres had the point group of their source's model. Signs weren't checked, and many of the measured values were read from abstracts or from others' tables. Another 8 measured centres have no finished calculation.", "known_error": "In tests in HSE06 on a few centres, the largest coupling of the atom with the most spin changed by up to 7% in a cell twice as large (5 centres, in SiC, AlN, Si₃N₄ and HfO₂), by up to 3% with a higher cutoff and finer grids (9 centres), and by under 1% when relaxed further (10). In the first two of those tests, weaker couplings changed by up to 11% and 6%. All of those were at the Γ point. For five more centres in smaller cells of InGaZnO₄, In₂O₃ and ZnO, three of them at a mean-value point, the higher cutoff and finer grids changed none by over 4%. In narrower gaps the spin reaches further, and the errors are larger: for Se⁺ in Si, in PBEsol, 512 sites on a mesh changed the nearest Si's coupling by about 20%, and a weaker one by over a factor of two. Each PAW file was tested on a few small radicals or free ions, against all-electron X2C in PySCF in the same functional, with the coupling's operator by our own code. Each isotope below has VASP's error in a for the worst test with s-like spin, and for the worst with pure p or d spin, whose a comes from polarisation alone, where there was such a test. Those errors are percentages of the all-electron HSE06 value, and a positive one lies on the side away from zero. With p or d spin, much of r²SCAN's and PBEsol's difference from HSE06 in a is this error in the core's treatment, so b and the atoms' spins compare the functionals more fairly. The field gradients weren't tested in that way. Quadrupole couplings of B, Zn, Ga, Ge and In may be somewhat off. Searching 61 defects again, with three times the random moves, found a lower state at 7 of their 183 stable charges (4%).", "definitions": "Couplings are for H = S·A·I, with the state's whole spin S, and include the sign of the isotope's magnetic moment. The isotropic part a is the contact term. The axial part b is half of the dipolar principal value of largest size, so an axial tensor has a + 2b along its axis and a − b across it. At g = 2, 28.0 MHz splits a line by 1 mT. Vzz is the electric field gradient's principal value of largest size, and η is |Vxx − Vyy|/|Vzz|. In the methods other than HSE06, b and Vzz are from the principal values whose axes lie nearest to HSE06's. An atom's spin is the net spin, in electrons, of all the space that is nearer to it than to any other atom, so a vacancy's is shared among its neighbours. The parts by angular momentum are those within its PAW sphere, which misses much of a diffuse orbital and can take in some of a neighbour's. Places are in Å from the defect's middle. They and the axes are in the Cartesian frame of the primitive cell below. A small v is a vacancy.", "notes": ["In the search this charge was never the lowest, at any Fermi level in the gap, so it would be seen only out of equilibrium, as after light or irradiation."], "structure_in_HSE06": {"in_words": "One O lies between the sites, with 5 O at 2.03 to 2.62 Å and 3 Hf at 2.10 to 2.35 Å.", "atoms_as_element_x_y_z_spin": ["O 0.00 0.00 0.00 0.60", "O 0.29 -1.57 -1.26 0.38", "Hf 1.25 0.28 -1.66 -0.02", "Hf 0.80 -1.83 0.87 -0.01", "O -0.51 -0.81 2.09 0.01", "Hf -1.85 0.57 1.34 0.00", "O -0.87 2.25 0.68 0.03", "O -0.39 1.46 -2.08 0.00", "O 2.49 -0.82 -0.05 0.00", "O 2.01 1.76 -0.28 0.00", "O -2.68 -0.85 -0.05 0.00"]}, "spin_on_all_atoms_by_element": {"HSE06": {"Hf": -0.04, "O": 1.04}, "DD-PBE0": {"Hf": -0.04, "O": 1.04}, "r²SCAN": {"Hf": -0.04, "O": 1.04}, "PBEsol": {"Hf": -0.02, "O": 1.02}}, "isotopes": {"¹⁷O": {"I": "5/2", "γ/2π_MHz/T": -5.774, "Q_barn": -0.0256, "natural_abundance_percent": 0.038, "tests_on_radicals": {"with s-like spin": {"all_electron_a_in_HSE06_MHz": -275, "VASP's_error_percent": {"HSE06": 3, "r²SCAN": 15, "PBEsol": 6}}, "with pure p spin": {"all_electron_a_in_HSE06_MHz": -58.8, "VASP's_error_percent": {"HSE06": 5, "r²SCAN": 69, "PBEsol": 19}}, "VASP's_error_in_b_in_HSE06_percent": 2}}, "¹⁷⁷Hf": {"I": "7/2", "γ/2π_MHz/T": 1.728, "Q_barn": 3.37, "natural_abundance_percent": 18.6, "tests_on_radicals": {"with pure d spin": "none", "with s-like spin": {"all_electron_a_in_HSE06_MHz": 511, "VASP's_error_percent": {"HSE06": 10, "r²SCAN": 10, "PBEsol": 12}}, "VASP's_error_in_b_in_HSE06_percent": -7}}}, "about_the_shells": "No symmetry was imposed on the runs. The approximate point group has those of the crystal's operations that keep the nearby atoms within 0.07 Å (0.2 Å in a flexible network, if its bonds match), and the main spins and their couplings within 15%, in HSE06 or on a mesh if one was run. Spins and tensors are averaged over it, since the supercell and its k-point often have less symmetry than the defect. Where they split like nuclei by more than that, the group found is too low. A shell is the nuclei of one element that lie about as far from the defect's middle and whose principal values match within about 5% of the largest, by symmetry or by chance. Its values are their mean, and its place, neighbours and axis are those of one of them. Only the defect's own atoms, those with the most spin and the most strongly coupled are given, and none that lies nearly as close to the defect's image in the next cell. The values are for one frozen structure, whose spin can be gathered on fewer atoms than ESR finds. A real centre that hops or tunnels between like distortions shows their average, and one on another of the host's sites may differ.", "approximate_point_group": "C1", "shells": [{"nucleus": "¹⁷O", "count": 1, "role": "the defect's own and the one with the most spin in HSE06", "place_Å": "0.00 0.00 0.00", "neighbours": "2 O at 2.03 to 2.30 Å and 3 Hf at 2.10 to 2.35 Å", "spin_on_each_atom": {"HSE06": 0.601, "DD-PBE0": 0.594, "r²SCAN": 0.575, "PBEsol": 0.53}, "spin_in_its_sphere_in_HSE06": {"s": 0.011, "p": 0.517}, "isotropic_a_MHz": {"HSE06": -55.6, "DD-PBE0": -52.3, "r²SCAN": -86.8, "PBEsol": -35.0}, "core's_part_of_a_in_HSE06_MHz": 85.1, "axial_b_MHz": {"HSE06": -97.7, "DD-PBE0": -96.7, "r²SCAN": -94.0, "PBEsol": -84.3}, "principal_values_in_HSE06_MHz": [-251, 42.6, 41.7], "axis_of_b_in_HSE06": "0.15 0.76 0.63", "quadrupole_coupling_eQVzz/h_MHz": {"HSE06": -8.84, "DD-PBE0": -8.71, "r²SCAN": -8.24, "PBEsol": -7.16}, "η_in_HSE06": 0.25}, {"nucleus": "¹⁷O", "count": 1, "place_Å": "0.29 -1.57 -1.26", "from_the_nearest_atom_with_the_most_spin_Å": 2.03, "neighbours": "1 O at 2.03 Å and 3 Hf at 2.08 to 2.20 Å", "spin_on_each_atom": {"HSE06": 0.376, "DD-PBE0": 0.376, "r²SCAN": 0.374, "PBEsol": 0.373}, "spin_in_its_sphere_in_HSE06": {"s": 0.009, "p": 0.329}, "isotropic_a_MHz": {"HSE06": -53.1, "DD-PBE0": -50.3, "r²SCAN": -69.9, "PBEsol": -35.0}, "core's_part_of_a_in_HSE06_MHz": 55.3, "axial_b_MHz": {"HSE06": -63.8, "DD-PBE0": -63.8, "r²SCAN": -63.2, "PBEsol": -60.4}, "principal_values_in_HSE06_MHz": [-181, 11.1, 10.4], "axis_of_b_in_HSE06": "-0.31 0.77 0.57", "quadrupole_coupling_eQVzz/h_MHz": {"HSE06": -3.96, "DD-PBE0": -3.99, "r²SCAN": -3.91, "PBEsol": -3.81}, "η_in_HSE06": 0.37}, {"nucleus": "¹⁷⁷Hf", "count": 1, "place_Å": "1.25 0.28 -1.66", "from_the_nearest_atom_with_the_most_spin_Å": 2.1, "neighbours": "8 O at 2.06 to 2.31 Å", "spin_on_each_atom": {"HSE06": -0.016, "DD-PBE0": -0.015, "r²SCAN": -0.014, "PBEsol": -0.011}, "spin_in_its_sphere_in_HSE06": {"s": -0.001, "p": -0.001, "d": -0.016}, "isotropic_a_MHz": {"HSE06": -26.8, "DD-PBE0": -25.9, "r²SCAN": -25.3, "PBEsol": -20.9}, "axial_b_MHz": {"HSE06": -0.59, "DD-PBE0": -0.58, "r²SCAN": -0.58, "PBEsol": -0.49}, "principal_values_in_HSE06_MHz": [-27.9, -26.4, -25.9], "axis_of_b_in_HSE06": "0.73 0.46 -0.50"}, {"nucleus": "¹⁷⁷Hf", "count": 1, "place_Å": "0.80 -1.83 0.87", "from_the_nearest_atom_with_the_most_spin_Å": 2.18, "neighbours": "8 O at 2.05 to 2.32 Å", "spin_on_each_atom": {"HSE06": -0.013, "DD-PBE0": -0.012, "r²SCAN": -0.012, "PBEsol": -0.009}, "spin_in_its_sphere_in_HSE06": {"s": -0.001, "p": -0.001, "d": -0.012}, "isotropic_a_MHz": {"HSE06": -21.2, "DD-PBE0": -20.4, "r²SCAN": -19.3, "PBEsol": -16.3}, "axial_b_MHz": {"HSE06": -0.66, "DD-PBE0": -0.64, "r²SCAN": -0.62, "PBEsol": -0.49}, "principal_values_in_HSE06_MHz": [-22.5, -20.9, -20.1], "axis_of_b_in_HSE06": "0.39 -0.41 0.83"}, {"nucleus": "¹⁷O", "count": 1, "place_Å": "-0.87 2.26 0.68", "from_the_nearest_atom_with_the_most_spin_Å": 2.51, "neighbours": "3 Hf at 2.04 to 2.14 Å", "spin_on_each_atom": {"HSE06": 0.032, "DD-PBE0": 0.033, "r²SCAN": 0.039, "PBEsol": 0.045}, "spin_in_its_sphere_in_HSE06": {"s": 0.001, "p": 0.028}, "isotropic_a_MHz": {"HSE06": -8.56, "DD-PBE0": -8.32, "r²SCAN": -10.6, "PBEsol": -6.8}, "core's_part_of_a_in_HSE06_MHz": 4.71, "axial_b_MHz": {"HSE06": -5.92, "DD-PBE0": -6.03, "r²SCAN": -6.91, "PBEsol": -7.45}, "principal_values_in_HSE06_MHz": [-20.4, -2.67, -2.6], "axis_of_b_in_HSE06": "-0.52 0.83 0.21", "quadrupole_coupling_eQVzz/h_MHz": {"HSE06": 1.05, "DD-PBE0": 1.0, "r²SCAN": 0.82, "PBEsol": 0.69}, "η_in_HSE06": 0.8}, {"nucleus": "¹⁷⁷Hf", "count": 1, "place_Å": "-1.62 -2.40 -1.30", "from_the_nearest_atom_with_the_most_spin_Å": 3.17, "neighbours": "7 O at 2.05 to 2.25 Å", "spin_on_each_atom": {"HSE06": -0.006, "DD-PBE0": -0.006, "r²SCAN": -0.006, "PBEsol": -0.003}, "spin_in_its_sphere_in_HSE06": {"d": -0.006}, "isotropic_a_MHz": {"HSE06": -10.6, "DD-PBE0": -10.3, "r²SCAN": -11.0, "PBEsol": -9.44}, "axial_b_MHz": {"HSE06": -0.38, "DD-PBE0": -0.37, "r²SCAN": -0.38, "PBEsol": -0.32}, "principal_values_in_HSE06_MHz": [-11.3, -10.3, -10.1], "axis_of_b_in_HSE06": "0.78 0.63 -0.04"}, {"nucleus": "¹⁷O", "count": 1, "place_Å": "-0.47 -3.95 -1.97", "from_the_nearest_atom_with_the_most_spin_Å": 4.44, "neighbours": "3 Hf at 2.05 to 2.10 Å", "spin_on_each_atom": {"HSE06": 0.016, "DD-PBE0": 0.017, "r²SCAN": 0.021, "PBEsol": 0.026}, "spin_in_its_sphere_in_HSE06": {"s": 0.001, "p": 0.014}, "isotropic_a_MHz": {"HSE06": -4.91, "DD-PBE0": -4.88, "r²SCAN": -6.39, "PBEsol": -4.73}, "core's_part_of_a_in_HSE06_MHz": 2.29, "axial_b_MHz": {"HSE06": -2.92, "DD-PBE0": -3.02, "r²SCAN": -3.66, "PBEsol": -4.27}, "principal_values_in_HSE06_MHz": [-10.8, -2.06, -1.92], "axis_of_b_in_HSE06": "0.47 0.88 0.04", "quadrupole_coupling_eQVzz/h_MHz": {"HSE06": -0.86, "DD-PBE0": -0.83, "r²SCAN": -0.69, "PBEsol": -0.61}, "η_in_HSE06": 0.84}, {"nucleus": "¹⁷⁷Hf", "count": 1, "place_Å": "-1.85 0.57 1.34", "from_the_nearest_atom_with_the_most_spin_Å": 2.35, "neighbours": "8 O at 2.05 to 2.37 Å", "spin_on_each_atom": {"HSE06": -0.004, "DD-PBE0": -0.004, "r²SCAN": -0.005, "PBEsol": -0.003}, "spin_in_its_sphere_in_HSE06": {"d": -0.004}, "isotropic_a_MHz": {"HSE06": -8.28, "DD-PBE0": -8.11, "r²SCAN": -9.13, "PBEsol": -7.9}, "axial_b_MHz": {"HSE06": 0.23, "DD-PBE0": 0.24, "r²SCAN": 0.2, "PBEsol": 0.2}, "principal_values_in_HSE06_MHz": [-8.6, -8.42, -7.81], "axis_of_b_in_HSE06": "0.91 -0.41 -0.01"}], "agreement_between_methods": {"about": "Each is against HSE06. The overlap is 1 − Σ|s − s′|/Σ(|s| + |s′|) over all atoms, and is 1 where their spins are the same. The counts and the mean are over the shells above that have a principal value of 5 MHz or more in HSE06, and the mean is of the changes' sizes, in the principal value whose axis lies nearest to that of HSE06's largest. DD-PBE0 has nearly HSE06's share of exact exchange in this host, so their agreement is little test.", "DD-PBE0": {"overlap_of_the_atoms'_spins": 0.99, "shells_with_the_same_sign_of_a": "8 of 8", "same_strongest_shell": true, "mean_change_in_the_largest_principal_value_percent": 2}, "r²SCAN": {"overlap_of_the_atoms'_spins": 0.97, "shells_with_the_same_sign_of_a": "8 of 8", "same_strongest_shell": true, "mean_change_in_the_largest_principal_value_percent": 11}, "PBEsol": {"overlap_of_the_atoms'_spins": 0.93, "shells_with_the_same_sign_of_a": "8 of 8", "same_strongest_shell": true, "mean_change_in_the_largest_principal_value_percent": 15}}, "host_crystal": {"space_group": "P2_1/c", "primitive_cell_Å": ["5.1136 0.0000 -0.0068", "0.0000 5.1816 0.0000", "-0.8647 0.0000 5.2237"], "supercell_matrix": [[-1, 2, -1], [1, 2, 1], [2, -1, -1]], "nearest_image_Å": 12.4}, "run_times": ["a rough start in PBEsol or PBEsol+U, an HSE06 relaxation, and the couplings in HSE06 and then in the three other methods, in VASP (145 atoms): 4,760 s on 16 vCPUs (AMD EPYC)."]}